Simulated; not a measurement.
{"formula": "K3HF2", "space_group": "Immm", "property": "electric field gradients and quadrupole couplings", "method": {"name": "r²SCAN", "program": "dft", "known_error": "In our tests on 74 crystals, 83 quadrupole couplings of various elements lay typically 10% from the measured ones, and within 25% four times in five, though small ones can be far off."}, "notes": ["The gradients are for atoms at rest. Vzz is the tensor's principal value of largest size. A coupling is the size of eQVzz/h, for the isotope's tabulated quadrupole moment Q (Stone, IAEA, INDC(NDS)-0833, 2021). A site's number counts its element's sites in the structure's order.", "Our tests had no ²H.", "The remaining notes are on the crystal's structure and ground state.", "The gap in r²SCAN is typically 20 to 30% too narrow, by our tests."], "caution": "Some of these results are doubtful; see the notes after them.", "structure": {"cell": {"a": 3.824, "b": 5.396, "c": 11.481}, "sites": [["K", "2a", 0, 0, 0], ["K", "4i", 0, 0, 0.326], ["H", "2d", 0.5, 0, 0.5], ["F", "4j", 0.5, 0, 0.1663]], "relaxed_in": "r²SCAN", "starting_structure": "a calculated one from the Alexandria database"}, "values": {"sites": {"K1": {"Vzz_1e21_V_per_m2": 0.34, "asymmetry": 0.77, "Vzz_axis": "along c", "isotope": "39K", "quadrupole_coupling_size_MHz": 0.497, "highest_NQR_line_MHz": 0.272}, "K2": {"Vzz_1e21_V_per_m2": 0.173, "asymmetry": 0.3, "Vzz_axis": "along b (towards a neighbouring F)", "isotope": "39K", "quadrupole_coupling_size_MHz": 0.252, "highest_NQR_line_MHz": 0.128}, "H": {"Vzz_1e21_V_per_m2": 0.021, "asymmetry": 0.9, "isotope": "2H", "quadrupole_coupling_size_MHz": 0.0015, "highest_NQR_line_MHz": 0.0014}, "F": {"Vzz_1e21_V_per_m2": -0.114, "asymmetry": 0.98}}}, "ground_state": {"method": "r²SCAN", "program": "dft", "energy_above_hull_meV_per_atom": 4, "magnetic_order": "none"}, "notes_on_the_results": {"notes": ["Where the asymmetry is near 1, Vzz's sign and axis say little."]}, "run_times": {"this_property": ["r²SCAN single point with electric field gradients (6 atoms, 320 k-points): 9 s on 4 vCPUs (Intel Xeon)."]}}